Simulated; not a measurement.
{"formula": "V4Mn5Si", "space_group": "P4/mmm", "property": "magnetic ground state among collinear orders", "method": {"name": "r²SCAN", "program": "dft", "known_error": "On metals of V to Ni other than oxides and halides in our tests, it told rightly whether a magnet has a net moment or is an antiferromagnet in 82 of 96, made strong magnets' net moments 14% too large on average, and gave moments to 13 of 22 that have no magnetic order. Its competing phases and elements may have used any of our builds. Put on one zero, their energies agreed within 0.13 meV per atom in nine of ten, but about one magnetic run in fifty ended in another state."}, "notes": ["The moments are spins alone, and a site's is that within a sphere whose radius is about 0.4 of its atom's shortest bond.", "A label such as V1 counts that element's sites, in the structure's order.", "The polarisation is averaged over about 0.1 eV.", "Moments that are too large can reverse the polarisation's sign, as they do in iron.", "In our tests r²SCAN made most magnetic metals' net moments too large, a few by over half. A weak moment can be several times too large, and even a large one may not be real.", "r²SCAN's large moments on V made several metals' volumes over 5% too large in our tests."], "caution": "Some of these results are doubtful; see the notes after them.", "structure": {"cell": {"a": 3.032, "c": 14.235}, "sites": [["V", "2g", 0, 0, 0.1043], ["V", "2g", 0, 0, 0.3122], ["Mn", "1c", 0.5, 0.5, 0], ["Mn", "2h", 0.5, 0.5, 0.2056], ["Mn", "2h", 0.5, 0.5, 0.4085], ["Si", "1b", 0, 0, 0.5]], "relaxed_in": "r²SCAN", "starting_structure": "a calculated one from the Alexandria database"}, "values": {"magnetic_order": "ferrimagnetic", "kind_of_order_is_decided_in_this_method": true, "net_moment_μB_per_formula_unit": 4.18, "magnetisation_T": 0.37, "site_moments_μB": {"V1": -2.06, "V2": -1.82, "Mn1": 2.85, "Mn2": 2.87, "Mn3": 2.57, "Si": -0.12}, "spin_polarisation_at_fermi_level_percent": 41, "list_of_orders": [{"order": "the ground state's order (spins opposed in all of the Mn3–V2 pairs at 2.54 Å, none of the Mn3–Mn3 pairs at 2.60 Å, none of the Mn1–Mn2 pairs at 2.93 Å and none of the Mn1–Mn1 pairs at 3.03 Å)", "energy_meV_per_magnetic_atom": 0}, {"order": "spins opposed in all of the Mn3–V2 pairs at 2.54 Å, all of the Mn3–Mn3 pairs at 2.60 Å, none of the Mn1–Mn2 pairs at 2.93 Å and none of the Mn1–Mn1 pairs at 3.03 Å", "energy_meV_per_magnetic_atom": 22}, {"order": "spins opposed in all of the Mn3–V2 pairs at 2.54 Å, all of the Mn3–Mn3 pairs at 2.60 Å, half of the Mn1–Mn2 pairs at 2.93 Å and none of the Mn1–Mn1 pairs at 3.03 Å (1.7 to 2.0 μB on only 3/4 of the V)", "energy_meV_per_magnetic_atom": 111}]}, "ground_state": {"method": "r²SCAN", "program": "dft", "energy_above_hull_meV_per_atom": 58}, "notes_on_the_results": {"notes": ["By their coarse meshes of k-points, the list's energies can be several meV off.", "Spins are opposed in all of the Mn3–V2 pairs at 2.54 Å and in all of the Mn2–V1 pairs at 2.58 Å.", "This is the lowest state found from 83 collinear starts. The list's distances and energies, per V or Mn atom, are from rougher runs with fewer k-points, on the structure relaxed from parallel spins. Some spins of a parallel start turned over by themselves, so there is no relaxed parallel state to compare with. The list leaves out further states, from +144 up."]}}